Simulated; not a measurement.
{"formula": "WRh2Ir", "space_group": "Amm2", "property": "plasma frequency and Fermi velocity", "method": {"name": "r²SCAN", "program": "The DFT code and BoltzTraP2 26.3.1", "known_error": "In our tests on 28 metals, its plasma frequencies missed the measured ones by 13% in the median and were mostly too high, most of all in the magnets Fe and FeSn, at 1.7 and 2.6 times the measured."}, "notes": ["BoltzTraP2 interpolated the bands from 812 irreducible k-points. The sums over the Fermi surface are at 300 K, without spin–orbit coupling. The plasma frequency is Drude's, unscreened. All electrons are taken to have one mean free path λ, which isn't calculated. Correlations that make electrons heavier are left out."], "values": {"plasma_frequency_eV": 4.38, "rms_fermi_velocity_1e5_m_per_s": 3.83, "resistivity_times_mean_free_path_1e-16_ohm_m2": 10.8, "lowest_plasma_frequency_eV": 4.15, "highest_plasma_frequency_eV": 4.66, "resistivity_times_mean_free_path_along_best_axis_1e-16_ohm_m2": 9.15, "resistivity_times_mean_free_path_along_worst_axis_1e-16_ohm_m2": 12.3}, "structure": {"cell": {"a": 4.36, "b": 5.487, "c": 9.479}, "sites": [["W", "2a", 0, 0, 0], ["W", "2b", 0.5, 0, 0.332], ["Rh", "2a", 0, 0, 0.5004], ["Rh", "2b", 0.5, 0, 0.8328], ["Rh", "4d", 0, 0.2495, 0.251], ["Ir", "4e", 0.5, 0.2487, 0.5829]], "relaxed_in": "r²SCAN", "starting_structure": "a calculated one from the Open Quantum Materials Database"}, "ground_state": {"method": "r²SCAN", "program": "dft", "energy_above_hull_meV_per_atom": 0, "magnetic_order": "none"}, "notes_on_the_results": {"notes": ["The plasma frequency is 4.66 eV along a, 4.31 along c and 4.15 along b, with a root mean square of 4.38. On their own k-mesh, these sums have 0.71 states per eV and atom at the Fermi level.", "The resistivity times λ is 9.15 × 10⁻¹⁶ Ω m² along a, 11.4 along c and 12.3 along b, with a harmonic mean of 10.8."]}, "run_times": {"this_property": ["r²SCAN single point with band energies (8 atoms, 441 k-points, bands at 124 k-points): 23 s on 4 vCPUs (Intel Xeon).", "r²SCAN single point with band energies, 4 runs (8 atoms, 441 k-points): from 14 s (bands at 301 k-points) to 20 s (bands at 320 k-points) on 16 vCPUs, summing to 72 s.", "BoltzTraP2, band interpolation and Boltzmann transport, 3 runs (8 atoms, 9 bands): from 11 s (124 irreducible k-points) to 14 s (812 irreducible k-points) on 4 vCPUs (AMD EPYC), summing to 36 s.", "Together these used 23 vCPU-minutes."]}}